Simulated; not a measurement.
{"formula": "Mg2IrIn", "space_group": "I-4m2", "property": "electric field gradients and quadrupole couplings", "method": {"name": "r²SCAN", "program": "dft", "known_error": "These runs use's own PAW data, which differ from the ground state's."}, "notes": ["The gradients are for atoms at rest. Vzz is the tensor's principal value of largest size. A coupling is the size of eQVzz/h, for the isotope's tabulated quadrupole moment Q (Stone, IAEA, INDC(NDS)-0833, 2021). A site's number counts its element's sites in the structure's order.", "Spin–orbit coupling is left out, which can move the gradients at and beside Ir and In. In our tests it moved some heavy elements' by next to nothing, and Bi's in Bi₂Se₃ by over half."], "caution": "Some of these results are doubtful; see the notes after them.", "values": {"sites": {"Mg1": {"Vzz_1e21_V_per_m2": 2.33, "asymmetry": 0.0, "isotope": "25Mg", "quadrupole_coupling_size_MHz": 11.2, "highest_NQR_line_MHz": 3.37}, "Mg2": {"Vzz_1e21_V_per_m2": -1.14, "asymmetry": 0.0, "isotope": "25Mg", "quadrupole_coupling_size_MHz": 5.48, "highest_NQR_line_MHz": 1.65}, "Ir": {"Vzz_1e21_V_per_m2": -9.62, "asymmetry": 0.0, "Vzz_axis": "along c", "isotope": "191Ir", "quadrupole_coupling_size_MHz": 190, "highest_NQR_line_MHz": 94.9}, "In": {"Vzz_1e21_V_per_m2": -5.54, "asymmetry": 0.0, "isotope": "115In", "quadrupole_coupling_size_MHz": 103, "highest_NQR_line_MHz": 17.2}}}, "structure": {"cell": {"a": 4.11, "c": 8.219}, "sites": [["Mg", "2a", 0, 0, 0], ["Mg", "2c", 0, 0.5, 0.25], ["Ir", "2b", 0, 0, 0.5], ["In", "2d", 0, 0.5, 0.75]], "relaxed_in": "r²SCAN", "starting_structure": "a calculated one from the Alexandria database"}, "ground_state": {"method": "r²SCAN", "program": "dft", "energy_above_hull_meV_per_atom": 63, "magnetic_order": "none"}, "notes_on_the_results": {"notes": ["By Löwdin's projections in the DFT code, Ir's d orbitals hold 8.52 electrons, and dxy + dx²−y² − (dxz + dyz)/2 − dz² is +0.14, with z along the axis of Vzz. These counts move charge from anions to cations, so they compare only between sites with like neighbours, and to about 0.03 electron. A positive imbalance makes Vzz more positive, but uneven p orbitals, which aren't counted, often outweigh it.", "The gradient at Ir is less sure than the known error says.", "At Mg1, Mg2 and In, a coarser mesh of k-points may change the gradient by up to a quarter, or by 0.04 × 10²¹ V/m² where it is small.", "The remaining notes are on the crystal's structure and ground state.", "The crystal lies 63 meV per atom above another structure of this formula, one from OQMD in space group P6_3/mmc."]}, "run_times": {"this_property": ["r²SCAN single point with electric field gradients (4 atoms, 16,000 k-points): 2.7 min on 4 vCPUs (Intel Xeon).", "r²SCAN single point with electric field gradients on a coarser k-mesh as a check (4 atoms, 5,488 k-points): 57 s on 4 vCPUs (Intel Xeon).", "r²SCAN single point (4 atoms, 3,200 k-points): 32 s on 4 vCPUs (Intel Xeon).", "Together these used 17 vCPU-minutes."]}}